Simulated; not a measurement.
{"property": "core-level binding energies and their shifts (XPS)", "surface": "hydroxylated monoclinic HfO₂(-111), with 2.3 terminal OH and 2.3 bridging OH per nm²", "species": "CoCp(CO)2 (dicarbonyl(cyclopentadienyl)cobalt), adsorbed whole. 2 of its O are each bonded to 1 Hf of the surface; 1 of its C is bonded to 1 O of the surface; its Co is bonded to 1 Hf of the surface. Within the slab 1 Hf–O and 1 O–H bonds opened and 1 Hf–O and 1 O–H bonds formed.", "structure_from": "r²SCAN+rVV10 in our DFT code relaxed it, after a search with a learned potential. It's the lowest structure found in which the adsorbate stays whole, and its reactions, which may lead lower, weren't searched for. In that functional it lies at -1.10 eV from the clean slab and the free adsorbate.", "series": ["Core levels after adsorption of compounds of Co on hydroxylated monoclinic HfO₂(-111), with 2.3 terminal OH and 2.3 bridging OH per nm², changing the ligands", "Core levels after adsorption of CoCp(CO)2 on hydroxylated crystalline oxides, changing the oxide", "Core levels after adsorption of CoCp(CO)2 on hydroxylated HfO₂, changing its form and face", "Core levels after adsorption of CoCp(CO)2 on the metals, nitrides and oxides that meet in selective deposition, changing the surface", "Core levels after adsorption of CoCp(CO)2 on monoclinic HfO₂(-111), changing how the surface is ended"], "slab": "The slab was cut from the bulk crystal, with 3 trilayers, of which the lowest is held. Water was split on it, at places that were sought with the learned potential PET-MAD and ranked in r²SCAN+rVV10. Its back has the same ending, which is held too. Here its cell has 17 H, 80 O, 36 Hf, Co and 7 C in all, on 1.31 nm², which makes 0.76 of the added species per nm². A terminal OH can lean over to bridge two Hf at almost no change of energy, so an adsorbate can move it. On the like face of ZrO₂ every OH is bridging.", "definition": "A binding energy is the energy that takes one electron out of that atom's core shell, with the other electrons relaxed and the nuclei held, as in the main line of an X-ray photoelectron spectrum (XPS). It counts from the clean face's vacuum level, with the substrate's own lines held where they are on the clean face, as spectra are aligned in practice. A measured spectrum counts from the sample's Fermi level, and so lies several eV lower, so it's the distances between the lines here, the substrate's included, that compare with one. A shift is this line less the other, so that a positive one is a higher binding energy. Its initial-state part is the change in the depth of the shell's Kohn–Sham level without a hole, and its final-state part is the rest, which is negative where the hole is better screened. Satellites, multiplets and vibrations are left out.", "method": "Plane-wave PAW DFT in VASP 6.6.1, in r²SCAN, HSE06 and PBEsol, all on that one structure, with a cutoff of 450 eV, real-space projectors, Gaussian smearing of 0.05 eV, the Γ point, and the Coulomb kernel cut off across the vacuum. The PAW files are H, O, Hf_sv_GW, Co and C. Each energy is the difference of two self-consistent total energies, with and without the hole (ΔSCF). The hole is spherical and has no spin, and the rest of the core is frozen. The runs have no spin. The electron leaves the slab. Our own classical correction turns the thin slab, with a hole in every cell, into a thick solid with one hole. It treats the hole as a charge in a layered dielectric (after Komsa and Pasquarello, Phys. Rev. Lett. 110, 095505, 2013), whose permittivity is the slab's own answer to a field in r²SCAN. With a hole the bands' fillings are held, with few or no empty bands, so VASP's warnings of too few bands and of their order are expected. The energy is minimised until a step gains under 3 meV, or for at most 16 steps (twice, if those still gain over 30), in PBEsol from the ground state's orbitals, and then in each other functional from the last one's. That aims at the state which grows out of the ground state, though where the hole pulls an empty level down, electrons can drift into it. Charges are Bader's, from critic2, and count the hole's own. They're only a rough guide to a shift, since a hole makes its atom's basin swell, and the border between two atoms of one element moves easily. So a species' gain of Bader electrons overstates what the hole draws from the slab, most of all where its atom is bonded to the surface. A bond here is a distance within about 0.4 Å of the sum of two covalent radii.", "scale": "The calculation gives only differences, so each functional is made to match one measured line of each element, which no shift depends on: Co 2p3/2 at 778.06 eV from the Fermi level in CoTe₂ (as given by Shelke et al., 2025), with HSE06 made to match r²SCAN on CoCp(CO)2 gas instead; O 1s at 539.9 eV in H2O gas (as given by Ozaki et al., 2016); C 1s at 290.84 eV in CH4 gas (as given by Wang and Chong, 2025); Hf 4f7/2 at 14.2 eV from the Fermi level in hafnium (as given by the X-Ray Data Booklet), with HSE06 made to match r²SCAN on HfCl4 gas instead. ", "known_errors": "Our lab check was on OH, water and small molecules on oxides, half of them on TiO₂. r²SCAN missed 14 measured shifts between two lines of one element in one sample by 0.30 eV on average, or 11% of their mean size (HSE06 by 0.31 eV and PBEsol by 0.29 eV), and by 1.1 at most, and had the right sign in 14 of the 14 of 0.2 eV or more. It missed 4 distances between lines of unlike elements by 0.34 eV on average, or 0.16% (HSE06 by 0.26 eV and PBEsol by 0.53 eV), and by 0.5 at most. That met our own marks. It had no case like this one, with such a species on this sort of substrate, so these values' errors may be larger. A transition metal's own line in a compound is less sure: r²SCAN missed 6 measured shifts of Ti, Cr, Fe and Co between gases by 0.45 eV on average, or 18% (HSE06 by 0.30 eV). The scale of Co and Hf is set in a metallic crystal, and carries over to other materials less well. On such scales r²SCAN's binding energies of gases were off from measurements by -0.1 to +0.1 eV for Sn, -1.2 to -0.3 eV for Ti, -1.1 to -0.3 eV for Cr, +0.3 to +0.4 eV for Fe and +0.2 to +0.9 eV for Co (at most 0.3%), and no other element was tested. A distance between such a line and another element's has that error too, and shifts between like compounds should be surer. On the molecules by which we chose the PAW files, r²SCAN's shifts differed on average from those of all-electron PySCF, whose whole core relaxes, by 0.04 eV for Co (5%; 2 molecules; 0.17 eV in the final-state part alone), 0.03 eV for O (2%; 8 molecules; 0.05 eV in the final-state part alone), 0.05 eV for C (1%; 10 molecules; 0.03 eV in the final-state part alone) and 0.04 eV for Hf (2%; 3 molecules; 0.25 eV in the final-state part alone). In tests on a few insulators and semiconductors, a line moved by 0.03 eV on average and 0.16 at most with the holes twice as far apart, at the same coverage (21 holes, in PBEsol); by 0.03 eV on average and 0.10 at most with a thicker slab (9 holes, in PBEsol); by 0.01 eV on average and 0.08 at most with a finer k-mesh (15 holes, in PBEsol); by 0.03 eV on average and 0.13 at most with a cutoff of 600 eV and exact projectors (9 holes, in r²SCAN). Between our thin slabs of one compound, the distance of the substrate's own lines from each other varies by up to about 0.4 eV (0.7 in SrTiO₃). No shift of a surface species from a free molecule was checked against measurements, and such a one also has the error of the face's vacuum level. The lines are for this coverage, and include the field of the species in the other cells. In three PBEsol tests outside metals, a quarter of the coverage moved a line by 0.14 to 0.37 eV, or 14 to 27% of the species' change to the vacuum level. A line also depends on its structure: bonds 0.02 Å shorter moved one molecule's Hf 4f by 0.22 eV.", "not_calculated": "The lines of 1 further sort of atom in or beside the species.", "substrate": {"about": "Its own lines are of a hole on one atom near the clean slab's middle, which is only 5 Å under its outermost atoms, moved by their initial-state shifts to the mean of that element's atoms there.", "binding_energy_eV": {"Hf 4f7/2": {"r²SCAN": 21.33, "HSE06": 21.31, "PBEsol": 20.97}, "O 1s": {"r²SCAN": 535.2, "HSE06": 535.2, "PBEsol": 535.35}}, "standard_deviation_of_those_atoms'_levels_in_r²SCAN_eV": {"Hf": 0.05, "O": 0.21}, "electronic_permittivity_in_the_slab's_middle_in_r²SCAN": 4.5, "change_of_the_vacuum_level_from_the_clean_face's_in_r²SCAN_eV": -0.46}, "lines": [{"line": "Co 2p3/2", "atom": "Co1", "which_is": "Co in CoCp(CO)2, bonded to 7 C, and to Hf of the surface", "atoms_like_it_with_itself": 1, "bond_lengths_ang": {"C": "1.67 to 2.10", "surface Hf": [3.1]}, "height_over_the_clean_face's_outermost_heavy_atom_ang": 1.4, "binding_energy_eV": {"r²SCAN": 785.14, "HSE06": 785.2, "PBEsol": 785.03}, "shifts": [{"from": "free CoCp(CO)2's Co bonded to 7 C", "eV": {"r²SCAN": -1.33, "HSE06": -1.28, "PBEsol": -1.4}, "initial-state_part_in_r²SCAN_eV": 0.15, "final-state_part_in_r²SCAN_eV": -1.48}], "in_r²SCAN": {"bader_charge_without_and_with_the_hole_e": [0.47, 0.38], "species'_gain_of_bader_electrons_with_the_hole": 0.28, "correction_for_the_hole's_images_already_included_eV": 2.68}}, {"line": "O 1s", "atom": "O2", "which_is": "O in CoCp(CO)2, bonded to C, and to Hf of the surface", "atoms_like_it_with_itself": 1, "bond_lengths_ang": {"C": [1.27], "surface Hf": [2.2]}, "height_over_the_clean_face's_outermost_heavy_atom_ang": -0.1, "binding_energy_eV": {"r²SCAN": 536.48, "HSE06": 536.44, "PBEsol": 536.54}, "shifts": [{"from": "the substrate's own line", "eV": {"r²SCAN": 1.28, "HSE06": 1.25, "PBEsol": 1.19}, "initial-state_part_in_r²SCAN_eV": 0.75, "final-state_part_in_r²SCAN_eV": 0.53}, {"from": "free CoCp(CO)2's O bonded to C", "eV": {"r²SCAN": -2.54, "HSE06": -2.66, "PBEsol": -2.54}, "initial-state_part_in_r²SCAN_eV": -1.18, "final-state_part_in_r²SCAN_eV": -1.36}], "in_r²SCAN": {"bader_charge_without_and_with_the_hole_e": [-1.28, -0.76], "species'_gain_of_bader_electrons_with_the_hole": 0.28, "correction_for_the_hole's_images_already_included_eV": 2.59}}, {"line": "O 1s", "atom": "O3", "which_is": "O in CoCp(CO)2, bonded to C, and to Hf of the surface", "atoms_like_it_with_itself": 1, "bond_lengths_ang": {"C": [1.18], "surface Hf": [2.43]}, "height_over_the_clean_face's_outermost_heavy_atom_ang": 0.5, "binding_energy_eV": {"r²SCAN": 538.11, "HSE06": 538.13, "PBEsol": 538.09}, "shifts": [{"from": "the substrate's own line", "eV": {"r²SCAN": 2.9, "HSE06": 2.93, "PBEsol": 2.75}, "initial-state_part_in_r²SCAN_eV": 2.34, "final-state_part_in_r²SCAN_eV": 0.56}, {"from": "free CoCp(CO)2's O bonded to C", "eV": {"r²SCAN": -0.92, "HSE06": -0.98, "PBEsol": -1.0}, "initial-state_part_in_r²SCAN_eV": 0.4, "final-state_part_in_r²SCAN_eV": -1.32}], "in_r²SCAN": {"bader_charge_without_and_with_the_hole_e": [-1.24, -0.75], "species'_gain_of_bader_electrons_with_the_hole": 0.22, "correction_for_the_hole's_images_already_included_eV": 2.69}}, {"line": "C 1s", "atom": "C4", "which_is": "C in CoCp(CO)2, bonded to O and Co, and to O of the surface", "atoms_like_it_with_itself": 1, "bond_lengths_ang": {"O": [1.27], "Co": [1.84], "surface O": [1.34]}, "height_over_the_clean_face's_outermost_heavy_atom_ang": 0.2, "doubt": "Its energy was slow to settle, probably as electrons drifted into a level that the hole pulls down. So every functional's value may include some or all of that transfer, and a measured line may be split, or lie higher. ", "binding_energy_eV": {"r²SCAN": 292.35, "HSE06": 292.62, "PBEsol": 292.36}, "shifts": [{"from": "free CoCp(CO)2's C bonded to O and Co", "eV": {"r²SCAN": -0.47, "HSE06": -0.6, "PBEsol": -0.51}, "initial-state_part_in_r²SCAN_eV": 1.17, "final-state_part_in_r²SCAN_eV": -1.64}], "in_r²SCAN": {"bader_charge_without_and_with_the_hole_e": [1.31, 0.38], "species'_gain_of_bader_electrons_with_the_hole": 0.73, "correction_for_the_hole's_images_already_included_eV": 2.66}}, {"line": "C 1s", "atom": "C5", "which_is": "C in CoCp(CO)2, bonded to O and Co", "atoms_like_it_with_itself": 1, "bond_lengths_ang": {"O": [1.18], "Co": [1.67]}, "height_over_the_clean_face's_outermost_heavy_atom_ang": 0.9, "doubt": "Its energy was slow to settle, probably as electrons drifted into a level that the hole pulls down. So every functional's value may include some or all of that transfer, and a measured line may be split, or lie higher. ", "binding_energy_eV": {"r²SCAN": 291.58, "HSE06": 291.97, "PBEsol": 291.57}, "shifts": [{"from": "free CoCp(CO)2's C bonded to O and Co", "eV": {"r²SCAN": -1.25, "HSE06": -1.26, "PBEsol": -1.3}, "initial-state_part_in_r²SCAN_eV": 0.33, "final-state_part_in_r²SCAN_eV": -1.58}], "in_r²SCAN": {"bader_charge_without_and_with_the_hole_e": [0.88, 0.25], "species'_gain_of_bader_electrons_with_the_hole": 0.25, "correction_for_the_hole's_images_already_included_eV": 2.73}}, {"line": "C 1s", "atom": "C6", "which_is": "C in CoCp(CO)2, bonded to H, 2 C and Co", "atoms_like_it_with_itself": 5, "bond_lengths_ang": {"H": [1.08], "C": [1.42, 1.43], "Co": [2.09]}, "height_over_the_clean_face's_outermost_heavy_atom_ang": 2.0, "binding_energy_eV": {"r²SCAN": 289.78, "HSE06": 289.82, "PBEsol": 289.82}, "shifts": [{"from": "free CoCp(CO)2's C bonded to H, 2 C and Co", "eV": {"r²SCAN": -1.12, "HSE06": -1.06, "PBEsol": -1.2}, "initial-state_part_in_r²SCAN_eV": 0.05, "final-state_part_in_r²SCAN_eV": -1.17}], "in_r²SCAN": {"bader_charge_without_and_with_the_hole_e": [-0.17, -1.25], "species'_gain_of_bader_electrons_with_the_hole": 0.19, "range_of_the_like_atoms'_initial-state_shifts_from_this_one_eV": [-0.12, 0.05], "correction_for_the_hole's_images_already_included_eV": 2.79}}, {"line": "Hf 4f7/2", "atom": "Hf7", "which_is": "surface Hf bonded to 6 O, and to O of the species", "atoms_like_it_with_itself": 2, "bond_lengths_ang": {"O": [2.02, 2.1, 2.14, 2.15, 2.16, 2.25], "species O": [2.43]}, "height_over_the_clean_face's_outermost_heavy_atom_ang": -1.9, "binding_energy_eV": {"r²SCAN": 21.47, "HSE06": 21.47, "PBEsol": 21.11}, "shifts": [{"from": "the substrate's own line", "eV": {"r²SCAN": 0.14, "HSE06": 0.17, "PBEsol": 0.14}, "initial-state_part_in_r²SCAN_eV": 0.13, "final-state_part_in_r²SCAN_eV": 0.01}], "in_r²SCAN": {"bader_charge_without_and_with_the_hole_e": [2.66, 2.79], "correction_for_the_hole's_images_already_included_eV": 2.39}}, {"line": "O 1s", "atom": "O8", "which_is": "surface O bonded to 2 Hf, and to C of the species", "atoms_like_it_with_itself": 1, "bond_lengths_ang": {"Hf": [2.16, 2.3], "species C": [1.34]}, "height_over_the_clean_face's_outermost_heavy_atom_ang": -0.6, "binding_energy_eV": {"r²SCAN": 536.68, "HSE06": 536.66, "PBEsol": 536.76}, "shifts": [{"from": "the substrate's own line", "eV": {"r²SCAN": 1.48, "HSE06": 1.47, "PBEsol": 1.41}, "initial-state_part_in_r²SCAN_eV": 1.11, "final-state_part_in_r²SCAN_eV": 0.37}], "in_r²SCAN": {"bader_charge_without_and_with_the_hole_e": [-1.28, -0.78], "correction_for_the_hole's_images_already_included_eV": 2.56}}, {"line": "O 1s", "atom": "O9", "which_is": "surface O bonded to 2 H and Hf", "atoms_like_it_with_itself": 1, "bond_lengths_ang": {"H": [0.96, 0.97], "Hf": [2.3]}, "height_over_the_clean_face's_outermost_heavy_atom_ang": 0.5, "binding_energy_eV": {"r²SCAN": 539.79, "HSE06": 539.81, "PBEsol": 539.63}, "shifts": [{"from": "the substrate's own line", "eV": {"r²SCAN": 4.59, "HSE06": 4.61, "PBEsol": 4.28}, "initial-state_part_in_r²SCAN_eV": 2.44, "final-state_part_in_r²SCAN_eV": 2.15}], "in_r²SCAN": {"bader_charge_without_and_with_the_hole_e": [-1.32, null], "correction_for_the_hole's_images_already_included_eV": 2.59}}, {"line": "Hf 4f7/2", "atom": "Hf10", "which_is": "surface Hf bonded to 6 O, and to Co of the species", "atoms_like_it_with_itself": 1, "bond_lengths_ang": {"O": [2.06, 2.06, 2.11, 2.16, 2.17, 2.3], "species Co": [3.1]}, "height_over_the_clean_face's_outermost_heavy_atom_ang": -1.6, "doubt": "Its energy was slow to settle, probably as electrons drifted into a level that the hole pulls down. So every functional's value may include some or all of that transfer, and a measured line may be split, or lie higher. ", "binding_energy_eV": {"r²SCAN": 21.36, "HSE06": 21.39, "PBEsol": 21.03}, "shifts": [{"from": "the substrate's own line", "eV": {"r²SCAN": 0.03, "HSE06": 0.09, "PBEsol": 0.05}, "initial-state_part_in_r²SCAN_eV": 0.25, "final-state_part_in_r²SCAN_eV": -0.22}], "in_r²SCAN": {"bader_charge_without_and_with_the_hole_e": [2.59, 2.6], "correction_for_the_hole's_images_already_included_eV": 2.48}}], "agreement_of_the_functionals": {"shifts_whose_sign_they_agree_on": 11, "shifts_whose_sign_they_disagree_on": 0, "other_shifts_within_0.1_eV_of_zero_in_one_or_more": 1, "their_mean_span": "0.12 eV, or 8% of the shifts' mean size"}, "clean_face's_top_atoms'_binding_energies_in_r²SCAN_eV": ["O bonded to H and Hf, 0.0 Å deep: 535.96", "Hf bonded to 7 O, 1.9 Å deep: 21.28", "Hf bonded to 7 O, 2.2 Å deep: 21.59", "O bonded to H and 2 Hf, 0.6 Å deep: 536.22", "O bonded to 3 Hf, 1.3 Å deep: 534.75", "O bonded to 3 Hf, 1.2 Å deep: 535.15", "Hf bonded to 6 O, 1.9 Å deep: 21.52", "O bonded to 4 Hf, 2.8 Å deep: 535.51", "O bonded to 3 Hf, 2.0 Å deep: 534.75", "O bonded to 3 Hf, 1.7 Å deep: 535.11", "O bonded to 3 Hf, 3.2 Å deep: 535.19"], "structure": {"about": "In Å, with z along the outward normal. The atoms with lines are numbered, and the rest of the species and the slab's nearest atoms follow.", "cell_ang": [[11.87, 0.0, 0.0], [-4.945, 11.033, 0.0], [0.0, 0.0, 25.0]], "atoms": ["Co1 0.00 0.00 0.00", "O2 2.35 0.59 -1.44", "O3 -0.13 2.71 -0.82", "C4 1.38 -0.20 -1.20", "C5 -0.09 1.61 -0.42", "C6 -1.71 -1.03 0.62", "Hf7 -0.51 2.89 -3.22", "O8 1.24 -1.26 -2.00", "O9 4.65 3.00 -0.86", "Hf10 -0.70 -0.51 -2.97", "C 0.09 -0.59 2.01", "C -1.24 -0.19 1.66", "C -0.68 -1.95 0.31", "C 0.43 -1.67 1.16", "H 0.71 -0.14 2.76", "H -1.78 0.64 2.10", "H -2.69 -0.97 0.15", "H -0.70 -2.70 -0.47", "H 1.38 -2.19 1.14", "H 4.03 3.71 -0.63", "H 4.23 2.14 -0.70", "O -0.43 2.68 -5.22", "O 0.34 -1.50 -4.46", "O 0.59 1.04 -3.36", "O -1.77 1.33 -2.60", "O -2.45 -0.52 -4.16", "O 1.56 3.39 -3.07", "O -0.94 4.93 -2.70", "Hf 2.11 -2.36 -3.64", "O -1.59 -2.46 -2.67", "H -3.16 -2.82 -0.85", "Hf 2.60 1.55 -3.40", "O -2.57 3.34 -4.00", "Hf 5.59 3.15 -2.96", "O -3.96 -2.72 -1.37", "O 4.62 1.16 -2.77", "O 4.51 5.08 -2.52", "O 3.03 -0.40 -4.07", "O 0.87 -3.91 -3.05", "O 3.89 -2.38 -2.54", "H -2.43 4.57 -0.84", "O 7.32 2.35 -2.00", "H 7.83 3.08 -1.57"]}, "run_times": ["the ground state of a slab in VASP, in PBEsol and then r²SCAN and then HSE06, with its answer to a field (141 atoms): 3,192 s on 16 vCPUs (AMD EPYC).", "a core hole of a slab in VASP, in PBEsol and then r²SCAN and then HSE06, 10 runs (141 atoms): 2,286 to 4,995 s each on 16 vCPUs (AMD EPYC, Intel Xeon)."]}